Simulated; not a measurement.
{"series": "Ions by the loss of AsH3 from MCl5(AsH3), in the gas", "what_changes": "the central atom, M", "about": "These values are gathered from the members' own records, and the series may have further members that aren't given here. A pair of members is compared in the methods that have both. The methods disagree on it if two put it in opposite orders, each by more than any stated margin, and it's otherwise too close to tell if one is within that margin. Signs are counted likewise. A percentage is null where the mean size is within the margin. Agreement between methods doesn't show that they're right.", "quantities": [{"quantity": "the threshold at 0 K of dissociative ionisation, in eV", "methods_and_checks": ["A threshold is the least energy that an electron has to bring for the parts at rest, with no barrier or resonance calculated, and a negative one means that the step gives out energy. Single points in PySCF, in a triple-zeta basis with diffuse functions (quadruple zeta for CCSD(T)), on ωB97X-D3(BJ) structures, with a shared spin–orbit shift and, unless the value is vertical, zero-point energy. A member may never have been made. Each ion has the lowest form that any start reached. Other isomers weren't searched for, and may lie lower. The check that follows covers only the members that are marked as within it. On 16 measured thresholds of dissociative ionisation (of halomethanes, three hydrides and three carbonyls), ωB97M-V is off by a mean of 0.25 eV (2.1%), which passes the limit of 3% that was set beforehand, as do its trends."], "members": [{"member": "e⁻ + NbCl5(AsH3) → NbCl5⁺ + AsH3 + 2 e⁻", "ωB97M-V": 10.61, "PBE0-D3(BJ)": 10.51, "r²SCAN-D4": 10.37, "B2GP-PLYP-D3(BJ)": 10.74, "CCSD(T)": 10.65}, {"member": "e⁻ + TaCl5(AsH3) → TaCl5⁺ + AsH3 + 2 e⁻", "ωB97M-V": 10.76, "PBE0-D3(BJ)": 10.65, "r²SCAN-D4": 10.5, "B2GP-PLYP-D3(BJ)": 10.91, "CCSD(T)": 10.81}, {"member": "e⁻ + MoCl5(AsH3) → MoCl5⁺ + AsH3 + 2 e⁻", "ωB97M-V": 9.88, "PBE0-D3(BJ)": 9.66, "r²SCAN-D4": 9.23, "B2GP-PLYP-D3(BJ)": 9.5}, {"member": "e⁻ + WCl5(AsH3) → WCl5⁺ + AsH3 + 2 e⁻", "ωB97M-V": 9.3, "PBE0-D3(BJ)": 9.11, "r²SCAN-D4": 8.78, "B2GP-PLYP-D3(BJ)": 9.11}], "agreement": {"margin": 0.05, "all methods": {"on_each_member's_sign": {"agree": 4, "disagree": 0}, "on_each_pair's_order": {"agree": 6, "disagree": 0}}, "PBE0-D3(BJ) against ωB97M-V": {"on_each_member's_sign": {"agree": 4, "disagree": 0}, "on_each_pair's_order": {"agree": 6, "disagree": 0}, "mean_difference": -0.155, "mean_absolute_difference_as_percent_of_the_mean_size": 1.5, "mean_absolute_difference_in_changes_between_members_as_percent_of_their_mean_size": 8.6}, "r²SCAN-D4 against ωB97M-V": {"on_each_member's_sign": {"agree": 4, "disagree": 0}, "on_each_pair's_order": {"agree": 6, "disagree": 0}, "mean_difference": -0.418, "mean_absolute_difference_as_percent_of_the_mean_size": 4.1, "mean_absolute_difference_in_changes_between_members_as_percent_of_their_mean_size": 29.2}, "B2GP-PLYP-D3(BJ) against ωB97M-V": {"on_each_member's_sign": {"agree": 4, "disagree": 0}, "on_each_pair's_order": {"agree": 6, "disagree": 0}, "mean_difference": -0.0725, "mean_absolute_difference_as_percent_of_the_mean_size": 2.1, "mean_absolute_difference_in_changes_between_members_as_percent_of_their_mean_size": 37.4}, "CCSD(T) against ωB97M-V": {"on_each_member's_sign": {"agree": 2, "disagree": 0}, "on_each_pair's_order": {"agree": 1, "disagree": 0}, "mean_difference": 0.045, "mean_absolute_difference_as_percent_of_the_mean_size": 0.4, "mean_absolute_difference_in_changes_between_members_as_percent_of_their_mean_size": 6.7}}}, {"quantity": "the threshold at 0 K of dissociative attachment, with the electron on what remains, in eV", "methods_and_checks": ["A threshold is the least energy that an electron has to bring for the parts at rest, with no barrier or resonance calculated, and a negative one means that the step gives out energy. Single points in PySCF, in a triple-zeta basis with diffuse functions (quadruple zeta for CCSD(T)), on ωB97X-D3(BJ) structures, with a shared spin–orbit shift and, unless the value is vertical, zero-point energy. A member may never have been made. Each ion has the lowest form that any start reached. Other isomers weren't searched for, and may lie lower. Thresholds of attachment aren't checked against measurements."], "members": [{"member": "e⁻ + NbCl5(AsH3) → NbCl5⁻ + AsH3", "ωB97M-V": -3.01, "PBE0-D3(BJ)": -2.68, "r²SCAN-D4": -2.6, "B2GP-PLYP-D3(BJ)": -2.48, "CCSD(T)": -2.79}, {"member": "e⁻ + TaCl5(AsH3) → TaCl5⁻ + AsH3", "ωB97M-V": -2.27, "PBE0-D3(BJ)": -1.97, "r²SCAN-D4": -1.93, "B2GP-PLYP-D3(BJ)": -1.8, "CCSD(T)": -2.11}, {"member": "e⁻ + MoCl5(AsH3) → MoCl5⁻ + AsH3", "note": "ωB97M-V lies 0.37 eV outside the other functionals' range for this value, so the main value is unsure. In smaller compounds of transition metals where it did so, CCSD(T) usually lay towards the others.", "ωB97M-V": -3.98, "PBE0-D3(BJ)": -3.61, "r²SCAN-D4": -3.54, "B2GP-PLYP-D3(BJ)": -3.36}, {"member": "e⁻ + WCl5(AsH3) → WCl5⁻ + AsH3", "note": "ωB97M-V lies 0.37 eV outside the other functionals' range for this value, so the main value is unsure. In smaller compounds of transition metals where it did so, CCSD(T) usually lay towards the others.", "ωB97M-V": -3.1, "PBE0-D3(BJ)": -2.73, "r²SCAN-D4": -2.67, "B2GP-PLYP-D3(BJ)": -2.57}], "agreement": {"margin": 0.05, "all methods": {"on_each_member's_sign": {"agree": 4, "disagree": 0}, "on_each_pair's_order": {"agree": 5, "disagree": 0, "too_close_to_tell": 1}}, "PBE0-D3(BJ) against ωB97M-V": {"on_each_member's_sign": {"agree": 4, "disagree": 0}, "on_each_pair's_order": {"agree": 5, "disagree": 0, "too_close_to_tell": 1}, "mean_difference": 0.342, "mean_absolute_difference_as_percent_of_the_mean_size": 11.1, "mean_absolute_difference_in_changes_between_members_as_percent_of_their_mean_size": 4.8}, "r²SCAN-D4 against ωB97M-V": {"on_each_member's_sign": {"agree": 4, "disagree": 0}, "on_each_pair's_order": {"agree": 6, "disagree": 0}, "mean_difference": 0.405, "mean_absolute_difference_as_percent_of_the_mean_size": 13.1, "mean_absolute_difference_in_changes_between_members_as_percent_of_their_mean_size": 6.1}, "B2GP-PLYP-D3(BJ) against ωB97M-V": {"on_each_member's_sign": {"agree": 4, "disagree": 0}, "on_each_pair's_order": {"agree": 6, "disagree": 0}, "mean_difference": 0.538, "mean_absolute_difference_as_percent_of_the_mean_size": 17.4, "mean_absolute_difference_in_changes_between_members_as_percent_of_their_mean_size": 8.6}, "CCSD(T) against ωB97M-V": {"on_each_member's_sign": {"agree": 2, "disagree": 0}, "on_each_pair's_order": {"agree": 1, "disagree": 0}, "mean_difference": 0.19, "mean_absolute_difference_as_percent_of_the_mean_size": 7.2, "mean_absolute_difference_in_changes_between_members_as_percent_of_their_mean_size": 8.1}}}]}